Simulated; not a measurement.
{"formula": "Ca3Ru2Ge7", "space_group": "Cmmm", "property": "Bader charges", "method": {"name": "r²SCAN, with Bader's analysis of the density", "program": "our DFT code", "known_error": "In our tests on over 100 crystals, our DFT code's and VASP's mean charges of an element differed by 0.01 e in the median, and by about 0.3 e at most, in perchlorates, where our DFT code's match a calculation with all the electrons."}, "notes": ["Sites are numbered by element in the order of the structure's list, and are given only where an element's atoms differ by 0.05 e or more.", "A Bader charge is not an oxidation state: in a salt it's usually smaller, and in an alloy it also counts how the atoms share the space.", "Our own script averages the atoms' charges, and gives any maximum of the density on a bond between two like atoms of a non-metal or metalloid to those atoms.", "Electrons between the atoms, as in an electride, count as an atom's unless the density has a maximum there."], "values": {"mean_charges_e": {"Ca": 1.38, "Ru": -0.83, "Ge": -0.36}, "charges_of_unlike_sites_e": {"Ca1": 1.31, "Ca2": 1.42, "Ge1": -0.49, "Ge2": -0.7, "Ge3": -0.1, "Ge4": -0.2}, "mean_basin_volumes_Å3": {"Ca": 13.6, "Ru": 21.5, "Ge": 22.2}}, "structure": {"cell": {"a": 4.191, "b": 25.752, "c": 4.438}, "sites": [["Ca", "2a", 0, 0, 0], ["Ca", "4j", 0, 0.3177, 0.5], ["Ru", "4i", 0, 0.1267, 0], ["Ge", "2c", 0.5, 0, 0.5], ["Ge", "4i", 0, 0.2205, 0], ["Ge", "4i", 0, 0.4184, 0], ["Ge", "4j", 0, 0.0857, 0.5]], "relaxed_in": "r²SCAN", "starting_structure": "a calculated one from the Alexandria database"}, "ground_state": {"method": "r²SCAN", "program": "our DFT code", "energy_above_hull_meV_per_atom": 103, "magnetic_order": "none"}, "run_times": {"this_property": ["Our DFT code, r²SCAN single point with Bader charges (12 atoms, 495 k-points): 20 s on 16 vCPUs (Intel Xeon)."]}}